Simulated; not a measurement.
{"fragment": "COOH", "formula": "CHO2", "face": "Rh(111)", "about": "Part of a network of reactions for the thermal atomic layer deposition of Rh on itself. The slab was cut from the crystal at rev-vdW-DF2's lattice (a = 3.811 Å), and is 6.6 Å thick, with its lowest 50% of atoms held. In rev-vdW-DF2's tests of this slab with Cl, CO and an adatom, a finer k-mesh than the energies' moved an energy of adsorption by up to 0.01 eV (0.6%), a wider cell (where the site was the same) by 0.04 eV (2.1%), and more held layers by 0.06 eV (3.0%), where the percentages are of those energies' mean size. The clean slab has no moment in rev-vdW-DF2, but r²SCAN+rVV10 has a magnetic state that is 3 meV an atom lower, which isn't used.", "method": "Plane-wave PAW DFT. rev-vdW-DF2 made the structures and vibrations, from starts that learned potentials proposed, and r²SCAN+rVV10, optB88-vdW and RPBE are single points on those structures. optB88-vdW is close kin to rev-vdW-DF2, so their agreement shows little, and RPBE has no dispersion, so it binds large fragments too weakly. A star marks what is adsorbed. Each fragment is alone in its cell on a clean face, where a film that grows is crowded and rough. Energies are electronic, with no zero-point energy unless they say so. The slab is Rh64, with its lowest 32 atoms held, in a cell of 1.01 nm² by 22.5 Å, with a dipole correction. Its k-mesh is 2×2 shifted for structures and 3×3 shifted for energies, which are extrapolated from a Gaussian smearing of 0.2 eV. Each energy had a search for lower electronic states. rev-vdW-DF2's also tested for a magnet, and the other methods have spin only where it found one. Free molecules and solids were relaxed in rev-vdW-DF2 too, in cells and meshes of their own, and each method has one cutoff for them and the slab. Atoms count as bonded within 1.22 times the sum of their covalent radii plus 0.1 Å, and hollows of different stacking aren't told apart. Wavenumbers are with the slab held still, so by the reduced mass the stretch of a bond to one of its atoms is too low, by up to about half where that atom is much the lighter.", "search": "The learned potential PET-MAD relaxed 48 starts, which were made by docking it at random sites. It then tried 32 changes to the lowest. Another learned potential relaxed 96 more starts. DFT relaxed 2 of the proposed structures.", "known_errors": ["Against 9 binding energies of H, O and small molecules on Ru, Rh and Ir, derived from measurements, the mean absolute error was 0.33 eV (29% of the mean size) in rev-vdW-DF2, 0.49 (43%) in r²SCAN+rVV10, 0.33 (29%) in optB88-vdW and 0.29 (25%) in RPBE. In rev-vdW-DF2, all of them were too strong. RPBE's error is mostly that of NH₃ and two alkanes, which it binds too weakly or not at all. In rev-vdW-DF2, 7 differences between them of over 0.2 eV (0.61 on average) were 25% off, and 100% had the right sign. So rev-vdW-DF2 missed our pass mark (0.2 eV and 25%, with differences under 50% off and 85% right in sign). Trends between faces are barely tested. No measured case had a halogen, a precursor or a large ligand, or was on Mo or a compound.", "A random 75 early fragments were searched again, about three times as hard and from another seed. In rev-vdW-DF2 that found a state over 0.1 eV lower (3% of a mean formation energy) in 6 of them, by at most 0.8 eV. The larger ones among them had had about 50 to 65 starts on PET-MAD, where later ones have 112."], "first_starts_that_became_something_else_on_PET-MAD": {"CO2* + H*": 3}, "formation_energy_eV": {"reaction": "2 H2O(g) + CH4(g) → COOH* + 3.5 H2(g)", "rev-vdW-DF2": 1.16, "r²SCAN+rVV10": 1.21, "optB88-vdW": 1.09, "RPBE": 2.01, "range": "0.92 eV, 67% of their mean size (0.12 eV without RPBE)", "signs": "agree"}, "in_rev-vdW-DF2": {"bonded": "O to 1 Rh; C to 1 Rh", "bonds_to_the_slab_Å": {"O1–Rh(s)": [2.14], "C2–Rh(s)": [1.97]}, "own_bonds_Å": {"O1–C2": 1.26, "C2–O3": 1.34, "O3–H4": 0.98}, "bader_charge_e": -0.24, "bader_charges_e": {"O1": -1.06, "C2": 1.3, "O3": -1.07, "H4": 0.58}, "work_function_eV": {"clean": 5.43, "with_it": 5.48}, "d_band_centre_of_the_bonded_atoms_when_clean_eV": -1.77, "largest_move_of_a_slab_atom_Å": 0.13, "wavenumbers_cm-1": "50 127 146 261 348 470 577 698 1124 1227 1452 3554", "structure_Å": "O1 0.00 0.00 2.10; C2 0.63 -1.08 1.94; O3 1.00 -1.72 3.05; H4 1.47 -2.53 2.77; Rh(s) -0.33 0.60 0.07; Rh(s) 1.02 -1.73 0.13"}, "run_times": ["a search for a fragment's poses with the learned potential PET-MAD (68 atoms): 197 s on 16 vCPUs (AMD EPYC).", "relaxations with a learned potential, and not DFT (68 atoms): 15 s on one shared H100.", "rev-vdW-DF2 relaxation of a slab, 3 runs (64 to 68 atoms): 27 to 87 s each on 16 vCPUs (AMD EPYC).", "rev-vdW-DF2 single point on a slab, with a search for lower electronic states, 3 runs (64 to 68 atoms): 21 to 254 s each on 16 vCPUs (AMD EPYC).", "r²SCAN+rVV10 single point on a slab, with a search for lower electronic states, 2 runs (64 to 68 atoms): 103 to 117 s each on 16 vCPUs (AMD EPYC).", "optB88-vdW single point on a slab, with a search for lower electronic states, 2 runs (64 to 68 atoms): 42 to 43 s each on 16 vCPUs (AMD EPYC).", "RPBE single point on a slab, with a search for lower electronic states, 2 runs (64 to 68 atoms): 26 to 31 s each on 16 vCPUs (AMD EPYC).", "rev-vdW-DF2 force constants of an adsorbate by finite differences in the DFT code (68 atoms): 255 s on 16 vCPUs (AMD EPYC)."]}